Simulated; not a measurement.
{"formula": "Cs4GeO4", "space_group": "P-1", "property": "relaxed structure and formation energy", "method": {"name": "r²SCAN", "program": "dft", "known_error": "On oxides and halides in our tests, it missed measured formation enthalpies by 0.07 eV per atom and volumes by 1% on average. Its competing phases and elements may have used any of our builds. Put on one zero, their energies agreed within 0.13 meV per atom in nine of ten, but about one magnetic run in fifty ended in another state."}, "notes": ["The hull is built from a list of measured and predicted phases of these elements, in the same method. Most of those were relaxed by a learned potential and then loosely by DFT, which in a few left the potential's cell as it was.", "A label such as Cs1 counts that element's sites, in the structure's order.", "The formation energy is relative to bcc Cs, diamond Ge and O₂ molecules.", "The gap in r²SCAN is typically 20 to 30% too narrow, by our tests."], "caution": "Some of these results are doubtful; see the notes after them.", "structure": {"cell": {"a": 7.012, "b": 6.992, "c": 10.274, "alpha": 77.85, "beta": 74.27, "gamma": 68.23}, "sites": [["Cs", "2i", 0.131, 0.1952, 0.3641], ["Cs", "2i", 0.1147, 0.8048, 0.1397], ["Cs", "2i", 0.3122, 0.298, -0.0135], ["Cs", "2i", 0.3952, 0.2937, 0.6023], ["Ge", "2i", 0.3284, 0.7815, 0.758], ["O", "2i", 0.1051, 0.7189, 0.8618], ["O", "2i", 0.2571, 0.9146, 0.6008], ["O", "2i", 0.3747, 0.9577, 0.8387], ["O", "2i", 0.4454, 0.4439, 0.2667]], "relaxed_in": "r²SCAN", "before_relaxation": {"source": "a guess, made by putting other elements into another crystal's structure, and relaxing or resizing it with learned potentials", "space_group": "P-1", "cell": {"a": 7.066, "b": 7.133, "c": 9.984, "alpha": 79.9, "beta": 74.01, "gamma": 65.84}, "sites": [["Cs", "2i", 0.0719, 0.2381, 0.3989], ["Cs", "2i", 0.1227, 0.8155, 0.1426], ["Cs", "2i", 0.2869, 0.2981, 0.0103], ["Cs", "2i", 0.4233, 0.2744, 0.6183], ["Ge", "2i", 0.3413, 0.7834, 0.7529], ["O", "2i", 0.1361, 0.6963, 0.8502], ["O", "2i", 0.246, 0.9372, 0.6055], ["O", "2i", 0.3641, 0.9518, 0.8549], ["O", "2i", 0.4107, 0.4245, 0.2958]]}}, "values": {"formation_energy_eV_per_atom": -1.753, "energy_above_hull_meV_per_atom": 0, "cohesive_energy_eV_per_atom": 3.75, "band_gap_eV": 2.82, "gap_is_direct": false, "least_direct_gap_eV": 2.92, "density_g_per_cm3": 4.97, "volume_Å3_per_atom": 24.83, "magnetic_order": "none", "dimensions_of_bonding": 3, "is_polar": false, "nearest_neighbours_Å": {"Ge–O": 1.78, "Cs–O": 2.88}, "neighbours": {"Cs1 and Cs4": "5 O at 2.88 to 3.43 Å [more O from 4.00 Å]", "Cs2": "6 O at 3.06 to 3.52 Å and 1 Ge at 3.46 Å", "Cs3": "6 O (5 at 2.92 to 3.29 and 1 at 3.69 Å)", "Ge": "4 O (3 at 1.78 and 1 at 1.79 Å) [GeO₄ tetrahedron]", "O1": "1 Ge at 1.79 Å and 5 Cs at 2.94 to 3.11 Å", "O2": "1 Ge at 1.78 Å and 5 Cs at 2.88 to 3.52 Å", "O3 and O4": "1 Ge at 1.78 Å and 6 Cs at 2.92 to 3.69 Å"}, "shortest_distances_of_other_pairs_Å": {"Cs–Cs": 3.71}, "lowest_mixture_of_other_formulas": [{"formula": "Cs6Ge2O7", "space_group": "P2_1/c", "share_of_atoms": 0.833, "formation_energy_eV_per_atom": -1.828, "structure_is_from": "the Materials Project"}, {"formula": "Cs2O", "space_group": "R-3m", "share_of_atoms": 0.167, "formation_energy_eV_per_atom": -1.115, "structure_is_from": "the Materials Project"}], "energy_above_that_mixture_meV_per_atom": -43}, "notes_on_the_results": {"notes": ["DFT reaches this structure both by itself and after a learned potential has taken the relaxation's first steps. No distortion of lower symmetry was looked for, except any that an order of spins or orbitals brings, so the crystal may be unstable against one.", "The crystal's relaxation moved far from the starting structure.", "Another structure of this formula, one from the Materials Project in space group P2_1/c, is level with the crystal, and its volume is about 3% smaller.", "No moments survive from a start with parallel spins.", "The band gap is indirect, from the zone-boundary point k = (0.5, 0.5, 0) to Γ. The least direct gap lies at Γ. Here k is in the reciprocal axes of the conventional cell."]}, "run_times": {"relaxation_and_ground_state": ["The learned potential PET-MAD, first guess at the structure, which DFT may not use (18 atoms): 16 s on 4 vCPUs (AMD EPYC).", "r²SCAN single point, 3 runs (18 atoms): from 7 s (24 k-points, spin-polarised) to 13 s (108 k-points) on 16 vCPUs (AMD EPYC), summing to 28 s.", "r²SCAN relaxation, 2 runs (18 atoms): 11 s (24 k-points, 5 steps) and 19 s (18 k-points, 7 steps) on 16 vCPUs (Intel Xeon).", "r²SCAN single point with band energies, 2 runs (18 atoms, 24 k-points): 9 s (bands at 29 k-points) and 21 s (bands at 90 k-points) on 16 vCPUs (Intel Xeon).", "Together these used 25 vCPU-minutes."]}}